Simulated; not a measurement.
{"formula": "InAl2P3", "space_group": "Cc", "property": "point defect", "of": {"defect": "Mg on Al's site", "site": ["Al", "4a", 0.0007, 0.2535, 0.5006]}, "method": {"name": "r²SCAN supercell at one k-point, searched from several starting structures in PBEsol, corrected for its size, and set against HSE06's band edges", "program": "VASP 6.6.1, with our DFT code for the band edges and the permittivity, and pydefect 0.10.1 for the correction", "known_error": "Twenty-four acceptors' levels were 0.26 eV from measured ones on average, and mostly too deep; formation energies were 0.5 eV off for Schottky and Frenkel pairs, nearly all in halides, and a like calculation of neutral oxygen vacancies was 0.8 eV off."}, "notes": ["Only the nearest neighbours are listed, so longer bonds may be left out.", "The remaining notes are on the crystal's structure and ground state.", "The gap in r²SCAN is typically 20 to 30% too narrow, by our tests."], "caution": "Some of these results are doubtful; see the notes after them.", "values": {"host_band_gap_eV": 2.32, "stable_charges": [0, -1], "transition_levels": [{"charges": "0/-1", "above_valence_band_eV": 0.07, "below_conduction_band_eV": 2.25, "kind": "shallow acceptor"}], "formation_energy_with_fermi_level_at_valence_band_top_eV": {"0": 1.65, "-1": 1.72}, "formation_energy_with_fermi_level_in_mid_gap_eV": 0.56, "growth_for_these_energies": {"favours_the_defect": "most", "chemical_potentials_from_elements_at_0_K_eV": {"Mg": -1.25, "Al": -1.3}, "in_equilibrium_with": ["solid AlP from the Materials Project", "solid Mg₃P₂ from the Materials Project", "solid MgP₄ from the Materials Project"]}}, "structure": {"cell": {"a": 6.87, "b": 11.917, "c": 6.865, "beta": 109.34}, "sites": [["In", "4a", 0, 0.0863, 0], ["Al", "4a", 0.0002, 0.4172, 1], ["Al", "4a", 0.0007, 0.2535, 0.5006], ["P", "4a", 0.1067, 0.4179, 0.3672], ["P", "4a", 0.1331, 0.2609, 0.869], ["P", "4a", 0.137, 0.093, 0.3906]], "relaxed_in": "r²SCAN", "starting_structure": "a calculated one from the Alexandria database"}, "ground_state": {"method": "r²SCAN", "program": "our DFT code", "energy_above_hull_meV_per_atom": 3, "magnetic_order": "none"}, "notes_on_the_results": {"notes": ["Charges from +1 to −1 were calculated, in a supercell of 48 atoms whose images lie 10.5 Å apart. There, at one mean-value k-point, away from Γ, VASP relaxed ten defect structures with PBEsol, and then, with r²SCAN, the best at each charge that the defect held. A relaxation stops, often at its first step in the second functional, once it is predicted to gain under 4 meV more in the first or 8 meV in the second, and that gain is counted. One that runs out of steps may have up to 50 meV left. The size correction (after Kumagai and Oba) uses a static permittivity of 10.4 to 10.5 by axis. Of two sites it is on the one that is lowest at a charge of −1, by 0.06 eV in PBEsol. Its other charges were started only there, and on another site its levels may differ.", "Aligned by the mean electrostatic potential, HSE06's valence-band top lies 0.29 eV below r²SCAN's, and its conduction-band bottom 0.06 eV above r²SCAN's, whose gap is 1.96 eV with the supercell's settings. Unless it is said below, a deep level stays put while those edges move, so its depth changes by that edge's shift.", "The level (0/−1) is shallow: no deeper state of its hole was found by a search that began in PBEsol, and a hydrogen-like model with a calculated band mass of 0.53 free-electron masses binds it by roughly 0.065 eV.", "At a charge of −1, it has 4 P at 2.46 to 2.49 Å, where Al had 4 P at 2.36 to 2.39 Å.", "These energies put the crystal 3 meV per atom above its competing phases of other formulas, which is within the functional's error, so it is taken as level with them, which narrows the chemical potentials' range or fixes them.", "With the Fermi level at the valence-band top, the formation energy is 2.48 eV at a charge of +1. By these runs that charge is never stable, and in a larger cell the defect may not keep it.", "With the Fermi level less than 0.60 eV below the conduction-band bottom its energy is below zero, so it would form until it had pushed the Fermi level back."]}, "run_times": {"this_property": ["Our DFT code, r²SCAN single point (12 atoms, 36 k-points): 9 s on 4 vCPUs (Intel Xeon 6975P-C).", "Our DFT code, HSE06 single point (12 atoms, 36 k-points): 42 s on 16 vCPUs (AMD EPYC).", "Our DFT code, r²SCAN single point with band energies (12 atoms, 80 k-points, bands at 4 k-points): 13 s on 4 vCPUs (Intel Xeon Platinum 8375C).", "Our DFT code, r²SCAN DFPT Γ-point phonons, permittivity and Born charges with their ground state (12 atoms, 4×4×4 k-mesh, 6×6×6 k-mesh for the density and further k-points of its own for the field's response): 7 s on one H100 GPU.", "pydefect, finite-size charge corrections, 9 runs: 2 s each on 4 vCPUs, summing to 18 s.", "Its runs, timed or not, include those on the perfect crystal, and any on an element, but not those behind its hull of competing phases."]}}